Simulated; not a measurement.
{"formula": "ZrAl2", "space_group": "P6_3/mmc", "property": "relaxed structure and ground state", "method": {"name": "LDA", "program": "dft", "in_general": "The crystal is relaxed with density functional theory in a plane-wave PAW code, using LDA, the local density approximation, with spin. DFT starts from a learned potential's guess (PET-MAD or PET-OMat) where that lies near the starting structure, and from the starting structure too where the guess goes far. A few collinear magnetic orders are tried wherever a moment survives, and the relaxation keeps the starting symmetry unless such an order lowers it. All this is at 0 K, for perfectly ordered crystals, without zero-point energy, spin–orbit coupling, a Hubbard U or long-range dispersion forces.", "caveats": ["Its PAW files were made for PBE, and in tests two programs' LDA formation energies typically differed by 0.01 eV per atom, and by 0.02 in oxides."]}, "structure": {"cell": {"a": 5.214, "c": 8.62}, "sites": [["Zr", "4f", "1/3", "2/3", 0.0647], ["Al", "2a", 0, 0, 0], ["Al", "6h", 0.8291, 0.6582, 0.25]], "relaxed_in": "LDA", "starting_structure": "a calculated one from the Materials Project", "before_relaxation": {"space_group": "P6_3/mmc", "cell": {"a": 5.276, "c": 8.739}, "sites": [["Zr", "4f", "1/3", "2/3", 0.0651], ["Al", "2a", 0, 0, 0], ["Al", "6h", 0.8293, 0.6586, 0.25]]}}, "values": {"volume_Å3_per_atom": 16.91, "density_g_per_cm3": 4.75, "formation_energy_eV_per_atom": -0.549, "band_gap_eV": 0.0, "magnetic_order": "none"}, "notes_on_the_results": {"notes": ["Relaxed ZrAl₂: space group P6_3/mmc, 12 atoms in the primitive cell, 16.91 Å³ per atom, 4.75 g/cm³", "Neighbours: Zr has 12 Al (9 at 3.06 and 3 at 3.08 Å) and 4 Zr (1 at 3.20 and 3 at 3.21 Å). Al1 has 6 Al at 2.65 Å and 6 Zr at 3.06 Å [icosahedron]. Al2 has 6 Al (2 at 2.54, 2 at 2.65 and 2 at 2.67 Å) and 6 Zr (4 at 3.06 and 2 at 3.08 Å) [icosahedron].", "Formation energy: −0.549 eV per atom, from ω-Zr (space group P6/mmm; LDA puts this form 15 meV per atom lower than hcp Zr) and fcc Al (space group Fm-3m).", "Magnetism: no moments. No lower state came from starting with parallel spins.", "Band gap (LDA): none, so it is a metal. The density of states at the Fermi level, averaged over about 0.1 eV, is 0.37 per eV per atom."]}, "run_times": {"this_calculation": ["LDA single point, 5 runs (12 atoms): from 3 s (196 k-points, light settings) to 13 s (600 k-points) on 4 vCPUs, summing to 43 s.", "LDA relaxation (12 atoms, 245 k-points, 5 steps): 8 s on 4 vCPUs (Intel Xeon).", "LDA single point with band energies (12 atoms, 320 k-points, bands at 125 k-points): 20 s on 4 vCPUs (Intel Xeon).", "Together these used 4.7 vCPU-minutes."]}}